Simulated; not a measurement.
{"formula": "Sr3Ta6Si4O26", "space_group": "P-62m", "property": "point defect", "of": {"defect": "interstitial H"}, "method": {"name": "r²SCAN supercell at one k-point, searched from several starting structures in PBEsol, corrected for its size, and set against HSE06's band edges", "program": "VASP 6.6.1, with our DFT code for the band edges and the permittivity, and pydefect 0.10.1 for the correction", "known_error": "Hydrogen's levels were 0.07 eV from measured ones on average in eight semiconductors, though in wide gaps it came out deep where a shallow state is also seen; formation energies were 0.5 eV off for Schottky and Frenkel pairs, nearly all in halides, and a like calculation of neutral oxygen vacancies was 0.8 eV off."}, "notes": ["Charges from +1 to −1 were calculated, in a supercell of 117 atoms whose images lie 11.7 Å apart. There, at one mean-value k-point, away from Γ, VASP relaxed eleven defect structures with PBEsol, and then, with r²SCAN, the best at each charge that the defect held. A relaxation stops, often at its first step in the second functional, once it is predicted to gain under 4 meV more in the first or 8 meV in the second, and that gain is counted. One that runs out of steps may have up to 50 meV left. The size correction (after Kumagai and Oba) uses a static permittivity of 30 to 71 by axis.", "Only its likeliest places were calculated, so a lower one may have been missed. Only the nearest neighbours are listed, so longer bonds may be left out. In such a compound of Ta, HSE06's gap may be too wide as well as too narrow, and the levels' depths err with it. The edges' error also passes into the formation energies of charged states, and of those with a shallow or localised carrier.", "The remaining notes are on the crystal's structure and ground state.", "In a wide-gap oxide of Ti, V, Nb, Ta, Mo or W, the gap in r²SCAN is typically 0 to 15% below the measured edge of absorption, by our tests."], "caution": "Some of these results are doubtful; see the notes after them.", "structure": {"cell": {"a": 8.932, "c": 7.633}, "sites": [["Sr", "3f", 0.3993, 0, 0], ["Ta", "6i", 0.7616, 0, 0.255], ["Si", "4h", "1/3", "2/3", 0.2891], ["O", "2d", "1/3", "2/3", 0.5], ["O", "3f", 0.7848, 0, 0], ["O", "3g", 0.713, 0, 0.5], ["O", "6i", 0.187, 0, 0.2713], ["O", "12l", 0.1774, 0.6868, 0.2061]], "relaxed_in": "r²SCAN", "starting_structure": "a measured one from the Crystallography Open Database"}, "values": {"host_band_gap_eV": 4.71, "stable_charges": [1, -1], "transition_levels": [{"charges": "+1/-1", "above_valence_band_eV": 4.31, "below_conduction_band_eV": 0.4}], "formation_energy_with_fermi_level_at_valence_band_top_eV": {"+1": -2.9, "-1": 5.72}, "formation_energy_with_fermi_level_in_mid_gap_eV": -0.54, "growth_for_these_energies": {"favours_the_defect": "most", "chemical_potentials_from_elements_at_0_K_eV": {"H": -0.71}, "in_equilibrium_with": ["H₂ gas at 1000 K and 1 bar"]}}, "ground_state": {"method": "r²SCAN", "program": "our DFT code", "energy_above_hull_meV_per_atom": 5, "magnetic_order": "none"}, "notes_on_the_results": {"notes": ["Aligned by the mean electrostatic potential, HSE06's valence-band top lies 0.74 eV below r²SCAN's, and its conduction-band bottom 0.26 eV above r²SCAN's, whose gap is 3.70 eV with the supercell's settings. These values leave out spin–orbit coupling, which narrows the ground state's gap by 0.04 eV. Unless it is said below, a deep level stays put while those edges move, so its depth changes by that edge's shift.", "The level (+1/−1) takes more than one electron at once (negative U), and there the charge 0 lies 0.37 eV higher with its electron self-trapped (and its self-interaction taken out).", "At a charge of +1, it has 1 O at 0.98 Å. At a charge of −1, it has 3 Ta at 2.02 Å and 3 O at 2.14 Å.", "These further numbers aren't settled. The distortion that traps the electron costs 1.08 eV, so that its light would peak at 3.60 eV.", "With the Fermi level at the valence-band top, the formation energy is 1.78 eV at a charge of 0. By these runs that charge is never stable.", "H₂ is taken as no richer than at 1000 K and 1 bar, and all else is at 0 K. Steam and hydrogen's other gaseous compounds are counted only as solids at 0 K, so in a crystal that hydrogen reduces easily the true formation energy is higher. With the Fermi level less than 2.90 eV above the valence-band top its energy is below zero, so it would form until it had pushed the Fermi level back."]}, "run_times": {"this_property": ["Our DFT code, HSE06 single point (39 atoms, 3×3×3 k-mesh): 2.5 min on 16 vCPUs (AMD EPYC).", "Our DFT code, r²SCAN single point with band energies (39 atoms, 4×4×4 k-mesh, bands at 4 k-points): 16 s on 16 vCPUs (AMD EPYC).", "Our DFT code, r²SCAN DFPT Γ-point phonons, permittivity and Born charges with their ground state (39 atoms, 3×3×3 k-mesh, further k-points of its own for the field's response): 2.7 min on 16 vCPUs (AMD EPYC).", "pydefect, finite-size charge corrections, 15 runs: 2 to 5 s each on 4 vCPUs (AMD EPYC), summing to 46 s.", "Its runs, timed or not, include those on the perfect crystal, and any on an element, but not those behind its hull of competing phases."]}}